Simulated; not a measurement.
{"formula": "Ce2TeS2", "space_group": "P-3m1", "property": "orbital make-up of the electronic states", "method": {"name": "r²SCAN+rVV10, with Löwdin's projections of the states", "program": "our DFT code", "known_error": "In our tests on 61 crystals, our DFT code and VASP agreed within 0.05 eV on a centre and 1 point on a share nine times in ten, but another choice of orbitals often changes a share by 10 to 60% of itself, and typically moves a centre by 0.1 eV, or by 0.3 for an early metal's d and 0.7 for a metal's p."}, "notes": ["Our DFT code projects the states on free atoms' orbitals, made orthogonal by Löwdin's method, and our own script averages over energy, so counts and shares are approximate.", "The values leave out spin–orbit coupling.", "The remaining notes are on the crystal's structure and ground state.", "r²SCAN leaves the 4f electron of trivalent Ce at the Fermi level, which can make an insulator a metal. A partly filled 4f shell has several states in r²SCAN, and a calculation can end in one that is up to 0.1 eV per atom above the lowest.", "Beside the open 4f shell of trivalent Ce, Eu or Yb, the gap in r²SCAN+rVV10 usually opens at the 4f levels, and was 4 to 8 times too narrow in our tests on five oxides.", "r²SCAN+rVV10 can choose the wrong magnetic order, or give one to a crystal that really has none."], "caution": "The crystal's structure or ground state is in some doubt; see the notes after the results.", "structure": {"cell": {"a": 4.665, "c": 7.737}, "sites": [["Ce", "2d", "1/3", "2/3", 0.2661], ["Te", "1a", 0, 0, 0], ["S", "2d", "1/3", "2/3", 0.6368]], "relaxed_in": "r²SCAN+rVV10", "starting_structure": "a calculated one, made by putting other elements into a structure from the Materials Project or the Crystallography Open Database and relaxing it with the learned potential PET-OMat"}, "values": {"filled_shells": null, "shares_of_the_band_edges_percent": null}, "ground_state": {"method": "r²SCAN+rVV10", "program": "our DFT code", "energy_above_hull_meV_per_atom": 0, "magnetic_order": "antiferromagnetic", "kind_of_order_is_decided_in_this_method": false}, "notes_on_the_results": {"notes": ["A run for this analysis departs from the ground state's: the energy differs by over 25 meV per atom and the gap between the same k-points is 0.02 eV in place of 0.48. So one of the two isn't converged, or they are in different states. For that reason its figures, which follow, don't count as the crystal's values. Filled states per atom, of the shells that this analysis covers, with their centre, and in brackets their mean energies around the 10% and the 90% mark: Ce 5d, 1.8 electrons at −4.46 eV (−11.70 to −2.44); Ce 4f, 1.9 electrons at −0.16 eV (−1.93 to 0.00); Te 5s, 1.7 electrons at −11.38 eV (−11.45 to −11.33); Te 5p, 4.6 electrons at −2.89 eV (−4.31 to −2.08); S 3p, 4.6 electrons at −3.68 eV (−4.69 to −2.33). Energies are from the valence-band top, and states are counted down to −12 eV, or −17 for Ce 5d, Te 5s, Te 5p and S 3p. A shell may have gaps between its marks, and a little weight in a distant band can pull either one far out. The d shell of Ce is wide enough to take in part of its neighbours' states, so its count can be too high.", "A run for this analysis departs from the ground state's: the energy differs by over 25 meV per atom and the gap between the same k-points is 0.02 eV in place of 0.48. So one of the two isn't converged, or they are in different states. For that reason its figures, which follow, don't count as the crystal's values. States within 0.3 eV of the valence-band top: 96% Ce 4f, 2% Ce 5d, 1% S 3p and 1% Te 5p. The highest filled state itself is 91% Ce 4f, 5% Te 5p, 2% Ce 5d and 1% S 3p. States within 0.3 eV of the conduction-band bottom: 94% Ce 4f, 4% Ce 5d, 1% Te 5p and 1% S 3p. The lowest empty state itself is 96% Ce 4f, 2% S 3p, 1% Te 5p and 1% Ce 5d. The analysis covers only Ce 5d, Ce 4f, Te 5s, Te 5p and S 3p, so any other shell, such as the s of Ce, counts among the other orbitals, however large its part.", "The remaining notes are on the crystal's structure and ground state.", "The magnetic order is undecided, since the states that were compared may fill their orbitals differently."]}, "run_times": {"this_property": ["Our DFT code, r²SCAN+rVV10 single point with density of states, 2 runs (10 atoms, 784-point k-mesh for the density of states, spin-polarised): 51 s (300 k-points) and 57 s (147 k-points) on 16 vCPUs (Intel Xeon)."]}}